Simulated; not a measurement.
{"material": "ZnO with Ca on 25% of the cation sites, as a (0001) film at -2% biaxial strain", "series": ["ZnO with 12 X on cation sites, in a cell of 48 formula units, as a film at -2% strain: the element X changes", "ZnO with n Ca on cation sites, in a cell of 48 formula units, as a film at -2% strain: the number n changes", "ZnO with 12 Ca on cation sites, in a cell of 48 formula units, as a film: the strain changes"], "method": "Plane-wave PAW DFT in our DFT code, with static nuclei, in a neutral periodic cell of 48 formula units, Zn36Ca12O48. Structures were searched with the learned potential PET-MAD, which also proposed the steps, and relaxed on r²SCAN+rVV10's forces at the k-point (¼, ¼, ¼). Values in r²SCAN, PBEsol and LDA are each relaxed again in that functional, on its own lattice, and HSE06's are single points on the r²SCAN+rVV10 structures. Energies, gaps and charges are taken on four k-points that include Γ, after a search for lower electronic states, which also tries spin in the main method, and in the others if the gap is narrow. A gap is between the last filled and the first empty level there, a defect's included. The smooth cutoff is centred at 570 eV, or 510 eV in HSE06. The film is a bulk cell with no surfaces, whose plane is held at this strain from the same composition's stress-free wurtzite phase (positive is tensile). Its height is free. The cations are in one fixed quasi-random arrangement. Coordinations are Hoppe's effective ones, with their weighted bond lengths. The dopants' and vacancies' sites aren't searched again in the reversed state, so it can differ in energy. Uniform reversal is a climbing elastic band on which the columns of atoms along c are held in step. The atoms are otherwise free. A barrier is its top over the starting state. That top wasn't tested for a second unstable direction, so a lower way may lie beside it. The polarisation is half the charge that a reversal moves along c, by Berry phases. Those phases, and the images' and the reversed state's energies, are at (¼, ¼, ¼). The steepest slope is the field along c at which the band's own path would run downhill throughout. Nothing is relaxed in a field, so it only estimates the intrinsic coercive field. Real films switch by nuclei and moving walls, at lower fields. The free path holds no atoms, and its barrier depends on the cell's size. It was searched with PET-MAD, on which its way between the saddles rests. The other methods have only the saddle that is highest in the main one.", "known_errors": ["The checks against measurements give mean differences, for r²SCAN+rVV10 unless another method is named. Our marks were set beforehand. A value's is in brackets, and changes between compositions or stresses have to be within 50% of their size, with 80% going the right way.", "The polarisation, against the remanent one of AlScN, AlBN, AlYN, AlGdN, GaScN and ZnMgO films: 7% off on 15 values (mark 10%); the changes are 37% off; 6 of 6 go the right way. This met our marks.", "The steepest slope of a uniform reversal's energy against its polarisation, in stress-free cells, against alloy films' coercive fields: 4.0 times as large on 9 values (mark 50%). This missed our marks. In clamped AlScN it's 6 times. Films switch by nuclei and moving walls.", "That slope's relative changes, against those of coercive fields: the changes are 39% off; 12 of 14 go the right way. This met our marks.", "Barriers have no measured values. Other dopants weren't checked, nor the effects of vacancies.", "VASP's r²SCAN+rVV10 differs by 1% on 6 barriers (of 228 meV per formula unit on average).", "In undoped crystals, on 24 barriers (of 409 meV per formula unit on average), the differences from the RPA are 3% for r²SCAN+rVV10, 4% for r²SCAN, 8% for PBEsol, 4% for LDA and 2% for HSE06.", "The free path is searched twice, the second time harder, and the lower sound one is kept. ", "Our DFT code warns that the Berry phases' mesh is coarse, but 2×2×4 k-points changed 7 polarisations by 0.2% at most.", "Another quasi-random arrangement of the dopants changed 12 uniform barriers by 4% on average, and 19 meV per formula unit at most."], "starting_state": {"r²SCAN+rVV10": {"a_A": 3.303, "c_A": 5.352, "c_over_a": 1.62, "mean_u": 0.38, "least_and_most_buckling_of_a_column_A": [0.38, 0.74], "volume_per_cation_site_A3": 25.28, "by_element": {"Zn": {"coordination": 4.0, "bond_A": 1.968, "bader_charge_e": 1.27}, "Ca": {"coordination": 4.0, "bond_A": 2.206, "bader_charge_e": 1.53}, "O": {"coordination": 3.7, "bond_A": 2.001, "bader_charge_e": -1.33}}, "mean_stress_in_the_plane_GPa": -2.7}, "gap_eV": {"r²SCAN+rVV10": 1.88, "HSE06": 3.18}}, "uniform_reversal": {"by the layered hexagonal structure": {"motion": "Each buckled layer flattens, and buckles the other way.", "barrier_meV_per_formula_unit": {"r²SCAN+rVV10": 177.3, "r²SCAN": 220.1, "PBEsol": 221.0, "LDA": 206.7, "HSE06": 278.5}, "polarisation_uC_per_cm2": {"r²SCAN+rVV10": 80.5, "r²SCAN": 80.5, "PBEsol": 82.0, "LDA": 84.0}, "steepest_slope_as_a_field_there_and_back_MV_per_cm": {"r²SCAN+rVV10": [45.2, 44.0], "r²SCAN": [55.1, 52.1], "PBEsol": [54.4, 52.1], "LDA": [53.7, 50.9]}, "reversed_state's_energy_meV_per_formula_unit": {"r²SCAN+rVV10": 5.8, "r²SCAN": 5.6, "PBEsol": 5.1, "LDA": 5.6}, "r²SCAN+rVV10": {"anions'_mean_travel_against_the_cations_A": 1.286, "effective_charge_of_an_anion_over_that_travel_e": -1.98, "images": {"charge_switched_uC_per_cm2": [0.0, 1.0, 2.3, 4.3, 7.0, 10.4, 13.9, 18.6, 24.7, 32.1, 40.5, 49.7, 59.4, 71.6, 89.7, 100.0, 116.5, 128.1, 136.1, 142.2, 146.9, 150.5, 153.7, 156.3, 158.6, 160.0, 161.1], "energy_meV_per_formula_unit": [0.0, 2.8, 11.6, 26.4, 46.3, 69.1, 92.1, 114.6, 136.1, 154.0, 167.1, 174.8, 177.4, 174.8, 174.9, 177.1, 170.7, 156.5, 138.7, 117.9, 95.6, 72.9, 51.2, 32.3, 17.5, 8.7, 5.8], "largest_force_left_eV_per_A": 0.07}}, "top": {"r²SCAN+rVV10": {"a_A": 3.303, "c_A": 4.56, "c_over_a": 1.38, "mean_u": 0.4736, "least_and_most_buckling_of_a_column_A": [0.07, 0.14], "volume_per_cation_site_A3": 21.54, "by_element": {"Zn": {"coordination": 4.6, "bond_A": 2.059, "bader_charge_e": 1.28}, "Ca": {"coordination": 5.7, "bond_A": 2.294, "bader_charge_e": 1.52}, "O": {"coordination": 4.6, "bond_A": 2.101, "bader_charge_e": -1.34}}, "mean_stress_in_the_plane_GPa": -5.5}, "gap_eV": {"r²SCAN+rVV10": 1.99, "HSE06": 3.1}}}}, "lowest_free_path_found": {"search": "PET-MAD relaxed 10 paths, towards 1 reversed state. The one that was kept, by its r²SCAN+rVV10 top, began as the route by the layered hexagonal structure, taken by single columns. It has 19 high summits in PET-MAD, of which r²SCAN+rVV10 refined 2.", "barrier_meV_per_formula_unit": {"r²SCAN+rVV10": 49.6, "r²SCAN": 44.8, "PBEsol": 44.5, "LDA": 50.6, "HSE06": 41.4}, "r²SCAN+rVV10": {"barrier_eV_per_cell": 2.38, "barrier_over_the_lowest_uniform_one": 0.28, "columns_at_the_top": {"under a fifth of the way": 11, "on their way": 1, "over four fifths of the way": 12}}, "top": {"r²SCAN+rVV10": {"a_A": 3.303, "c_A": 5.462, "c_over_a": 1.654, "mean_u": 0.5085, "least_and_most_buckling_of_a_column_A": [-0.79, 0.81], "volume_per_cation_site_A3": 25.8, "by_element": {"Zn": {"coordination": 3.9, "bond_A": 1.961, "bader_charge_e": 1.27}, "Ca": {"coordination": 4.3, "bond_A": 2.236, "bader_charge_e": 1.54}, "O": {"coordination": 3.6, "bond_A": 1.996, "bader_charge_e": -1.34}}, "mean_stress_in_the_plane_GPa": -2.8}, "gap_eV": {"r²SCAN+rVV10": 1.82, "HSE06": 3.13}}}, "changes": {"from": "ZnO with Ca on 25% of the cation sites, as a (0001) film at 0% biaxial strain", "the barrier to uniform reversal by the layered hexagonal structure, in meV per formula unit": {"r²SCAN+rVV10": 22.6, "r²SCAN": 56.1, "PBEsol": 55.3, "LDA": 35.8, "HSE06": 78.9, "methods_agree_on_the_sign": "yes"}, "the barrier on the lowest free path found, in meV per formula unit": {"r²SCAN+rVV10": 3.4, "r²SCAN": 3.2, "PBEsol": 4.2, "LDA": 4.2, "HSE06": 3.4, "methods_agree_on_the_sign": "yes"}, "the polarisation that reverses by the layered hexagonal structure, in μC/cm²": {"r²SCAN+rVV10": 10.6, "r²SCAN": 10.2, "PBEsol": 9.8, "LDA": 10.6, "methods_agree_on_the_sign": "yes"}}, "r²SCAN+rVV10_structure_at_the_top_by_the_layered_hexagonal_structure": {"cell_A": [[9.909, 0.0, 0.0], [0.0, 11.442, 0.0], [0.0, 0.0, 9.119]], "fractional_positions": {"Zn": "0.0726 0.0249 0.9772; 0.0854 0.2657 0.9809; 0.9304 0.1499 0.2283; 0.2266 0.4137 0.2101; 0.0445 0.0171 0.4723; 0.1006 0.2728 0.4689; 0.9291 0.1585 0.7235; 0.2179 0.4077 0.7387; 0.0539 0.5102 0.9646; 0.9355 0.6558 0.2346; 0.2150 0.9174 0.2257; 0.0535 0.5183 0.4886; 0.0987 0.7714 0.4800; 0.9174 0.6482 0.7210; 0.2128 0.9081 0.7291; 0.2707 0.1663 0.2371; 0.5780 0.3926 0.2304; 0.4539 0.2522 0.4834; 0.4256 0.5282 0.9769; 0.4443 0.7639 0.9660; 0.5652 0.9020 0.2258; 0.4525 0.7542 0.4900; 0.5694 0.8967 0.7280; 0.7555 0.2684 0.9805; 0.6053 0.1480 0.2260; 0.7277 0.0054 0.4805; 0.7646 0.2599 0.4738; 0.6071 0.1455 0.7315; 0.9088 0.3978 0.7264; 0.7511 0.5169 0.9875; 0.7624 0.7679 0.9772; 0.9026 0.8972 0.2329; 0.7428 0.5111 0.4677; 0.7599 0.7650 0.4746; 0.6270 0.6538 0.7346; 0.9078 0.8983 0.7189", "Ca": "0.0799 0.7631 0.9754; 0.4062 0.0163 0.9769; 0.4142 0.2814 0.9759; 0.4032 0.0084 0.4713; 0.2460 0.1499 0.7126; 0.5920 0.3957 0.7258; 0.2601 0.6608 0.2259; 0.4058 0.5043 0.4733; 0.2643 0.6541 0.7253; 0.7520 0.0190 0.9737; 0.9200 0.3945 0.2284; 0.5964 0.6483 0.2190", "O": "0.0433 0.0183 0.2088; 0.1062 0.2677 0.2154; 0.9428 0.1623 0.4632; 0.2018 0.4207 0.4446; 0.0522 0.0255 0.7122; 0.0814 0.2883 0.7069; 0.9301 0.1518 0.9606; 0.2193 0.4048 0.9756; 0.0741 0.5368 0.1902; 0.0832 0.7849 0.2248; 0.9434 0.6547 0.4645; 0.2001 0.9183 0.4635; 0.0676 0.5291 0.7334; 0.0827 0.7794 0.7050; 0.9043 0.6336 0.9619; 0.2196 0.9089 0.9604; 0.3752 0.0192 0.2172; 0.4507 0.2574 0.2226; 0.2747 0.1769 0.4617; 0.5887 0.3809 0.4583; 0.3867 0.9887 0.7128; 0.4493 0.2420 0.7095; 0.2378 0.1536 0.9642; 0.5870 0.4091 0.9718; 0.4090 0.5046 0.2059; 0.4338 0.7832 0.2069; 0.2825 0.6729 0.4702; 0.5799 0.8795 0.4614; 0.3865 0.4873 0.7230; 0.4660 0.7499 0.7189; 0.2912 0.6566 0.9663; 0.5824 0.8851 0.9615; 0.7175 0.0045 0.2220; 0.7711 0.2479 0.2133; 0.6083 0.1395 0.4617; 0.8969 0.4019 0.4759; 0.7216 0.0099 0.7093; 0.7699 0.2604 0.7125; 0.5961 0.1575 0.9652; 0.9009 0.3895 0.9560; 0.7367 0.5010 0.2225; 0.7815 0.7620 0.2182; 0.6070 0.6369 0.4704; 0.8869 0.9050 0.4686; 0.7604 0.5259 0.7042; 0.7744 0.7694 0.7047; 0.6065 0.6449 0.9606; 0.9092 0.8875 0.9541"}}, "run_times": ["one route's r²SCAN+rVV10 relaxations and elastic bands in our DFT code, with starts and steps from PET-MAD (96 atoms): 2,524 s on 8 vCPUs (AMD EPYC 9755).", "a search for paths with PET-MAD, and its r²SCAN+rVV10 saddles in our DFT code, 2 runs (96 atoms): 2,685 to 6,383 s each on 16 vCPUs (AMD EPYC 9755).", "r²SCAN+rVV10 single points in our DFT code, with a search for lower electronic states and Bader charges (96 atoms): 452 s on 8 vCPUs (AMD EPYC 9755).", "the phases, bands and saddle relaxed again in r²SCAN, in our DFT code, with steps from PET-MAD (96 atoms): 1,742 s on 8 vCPUs (AMD EPYC 9755).", "r²SCAN single points in our DFT code, with a search for lower electronic states (96 atoms): 68 s on 8 vCPUs (AMD EPYC 9755).", "the phases, bands and saddle relaxed again in PBEsol, in our DFT code, with steps from PET-MAD (96 atoms): 1,118 s on 8 vCPUs (AMD EPYC 9755).", "PBEsol single points in our DFT code, with a search for lower electronic states (96 atoms): 74 s on 8 vCPUs (AMD EPYC 9755).", "the phases, bands and saddle relaxed again in LDA, in our DFT code, with steps from PET-MAD (96 atoms): 1,254 s on 8 vCPUs (AMD EPYC 9755).", "LDA single points in our DFT code, with a search for lower electronic states (96 atoms): 59 s on 8 vCPUs (AMD EPYC 9755).", "HSE06 single points in our DFT code, with a search for lower electronic states (96 atoms): 23 s on one H100.", "r²SCAN+rVV10 single points in our DFT code, with a search for lower electronic states and Berry phases (96 atoms): 563 s on 8 vCPUs (AMD EPYC 9755).", "r²SCAN single points in our DFT code, with a search for lower electronic states and Berry phases (96 atoms): 419 s on 8 vCPUs (AMD EPYC 9755).", "PBEsol single points in our DFT code, with a search for lower electronic states and Berry phases (96 atoms): 331 s on 8 vCPUs (AMD EPYC 9755).", "LDA single points in our DFT code, with a search for lower electronic states and Berry phases (96 atoms): 322 s on 8 vCPUs (AMD EPYC 9755)."]}